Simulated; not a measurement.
{"formula": "CeIr2B2", "space_group": "Fddd", "property": "vacancy", "of": {"defect": "Ir vacancy", "charge": 0}, "method": {"name": "r²SCAN supercell, relaxed in a fixed cell", "program": "dft", "known_error": "In 25 pure metals the vacancy's energy was 0.3 eV from the measured one on average and up to 1.1 eV off; no alloy or metallic compound was checked, and of magnetic compounds only two oxides, whose O vacancies were 0.3 and 0.9 eV too high."}, "notes": ["The values leave out spin–orbit coupling.", "The remaining notes are on the crystal's structure and ground state.", "r²SCAN leaves the 4f electron of trivalent Ce at the Fermi level, which can make an insulator a metal. A partly filled 4f shell has several states in r²SCAN, and a calculation can end in one that is up to 0.1 eV per atom above the lowest.", "r²SCAN can give a metal moments that are too large, or that the real one lacks, and can choose the wrong order."], "caution": "Some of these results are doubtful; see the notes after them.", "structure": {"origin_choice": 2, "cell": {"a": 6.041, "b": 9.397, "c": 10.608}, "sites": [["Ce", "8a", 0.125, 0.125, 0.125], ["Ir", "16g", 0.125, 0.125, 0.4947], ["B", "16f", 0.125, 0.4466, 0.125]], "relaxed_in": "r²SCAN", "starting_structure": "a measured one from the Crystallography Open Database"}, "values": {"formation_energy_with_its_atom_put_in_its_element_eV": null, "element_as": null, "change_of_net_moment_muB": null}, "ground_state": {"method": "r²SCAN", "program": "dft", "energy_above_hull_meV_per_atom": 0, "magnetic_order": "ferromagnetic", "kind_of_order_is_decided_in_this_method": false}, "notes_on_the_results": {"notes": ["Those differ slightly, which adds to the error of any difference between the runs, and can by itself fail a check.", "Its energy isn't settled. Its run on the final, finer k-points didn't finish, which leaves only its energy on the relaxation's. It changes the moments of atoms over 5.1 Å away by up to 1.8 μB, so the supercell has left the crystal's magnetic state. In a supercell of 60 atoms that repeats every 9.4 Å, the calculation gave 3.20 eV for the vacancy, against fcc Ir (space group Fm-3m). The cell's net moment changed by −4.83 μB. A lone vacancy's energy in this crystal may be very different, so nothing here counts as a value. A learned potential (PET-OMat) gave DFT its first guess.", "The remaining notes are on the crystal's structure and ground state.", "The magnetic order is undecided, since the lowest states are too close to rank with confidence."]}, "run_times": {"this_property": ["The learned potential PET-OMat, relaxations of a supercell with a vacancy (59 atoms, 1 defect position): 30 s on 16 vCPUs (AMD EPYC).", "r²SCAN relaxation in a fixed cell, with its SCF unconverged (59 atoms, 16 k-points, spin-polarised): 18 min on 16 vCPUs (AMD EPYC).", "r²SCAN relaxation in a fixed cell (59 atoms, 16 k-points, spin-polarised, 7 steps): 1.7 h on 32 vCPUs (AMD EPYC).", "r²SCAN relaxation in a fixed cell (59 atoms, 16 k-points, spin-polarised, 7 steps): 50 min on 16 vCPUs (AMD EPYC).", "r²SCAN single point (10 atoms, 1,080 k-points, spin-polarised): 22 s on 16 vCPUs (AMD EPYC).", "r²SCAN single point (10 atoms, 96 k-points, spin-polarised): 49 s on 4 vCPUs (AMD EPYC).", "r²SCAN single point (59 atoms, 16 k-points, spin-polarised): 27 min on 32 vCPUs (AMD EPYC).", "r²SCAN single point (59 atoms, 180 k-points, spin-polarised): 4.4 h on 16 vCPUs (AMD EPYC).", "r²SCAN single point, unfinished (59 atoms, 180 k-points, spin-polarised): 5.0 h on 16 vCPUs (AMD EPYC).", "r²SCAN single point, with its SCF unconverged (59 atoms, 180 k-points, spin-polarised): 4.8 h on 16 vCPUs (AMD EPYC).", "r²SCAN single point, out of memory (59 atoms, 180 k-points, spin-polarised): 5 s on 32 vCPUs (AMD EPYC).", "r²SCAN relaxation in a fixed cell (60 atoms, 16 k-points, spin-polarised, 6 steps): 2.2 min on 16 vCPUs (AMD EPYC).", "Together these used 315 vCPU-hours.", "Its runs, timed or not, include those on the perfect crystal, but not any shared ones behind its element's energy."]}}